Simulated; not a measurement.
{"formula": "Ag2NiSnF8", "space_group": "P2/m", "property": "magnetic ordering temperature, exchange couplings and magnons", "method": {"name": "r²SCAN+U (U = 2.4 eV on Ni) fit to collinear orders' energies, with a classical Monte Carlo", "program": "The DFT code and UppASD 6.0.2", "known_error": "On oxides and fluorides with a U it was mostly too low, and came within a quarter of the measured ordering temperature for 7 of 9 in our first test but only 1 of 11 in a second, where it gave 0.1 to 2 times the measured one, and it was far too high for a ferromagnetic iodide."}, "notes": ["The couplings are from the energies of collinear orders, with the relaxed crystal held. 14 runs were made, in cells of up to 24 atoms. The k-meshes have 24 to 30 points.", "The magnons are from linear spin-wave theory without anisotropy.", "The Curie–Weiss temperature is much rougher than an ordering temperature, and can have the wrong sign where couplings compete.", "A coupling's neighbours are the number of such pairs that an atom of its first site has, on average.", "With the same couplings, quantum spins S would have mean-field and Curie–Weiss temperatures (S + 1)/S times as large as these classical ones.", "With a U the couplings and magnons may still be too strong. Classical spins order too low, which can hide that in the temperature.", "The values leave out spin–orbit coupling.", "The remaining notes are on the crystal's structure and ground state.", "In our tests on five chlorides and bromides, the gap in r²SCAN with a U was up to 1.5 eV too narrow. We have tested no fluoride, whose gap may be several eV too narrow.", "r²SCAN+U can choose the wrong magnetic order, or give one to a crystal that really has none."], "structure": {"cell": {"a": 5.054, "b": 6.361, "c": 5.578, "beta": 91.76}, "sites": [["Ag", "2i", 0, 0.23, 0], ["Ni", "1g", 0.5, 0, 0.5], ["Sn", "1h", 0.5, 0.5, 0.5], ["F", "2m", 0.2725, 0, 0.223], ["F", "2n", 0.264, 0.5, 0.2143], ["F", "4o", 0.2947, 0.263, 0.6372]], "relaxed_in": "r²SCAN+U (U = 2.4 eV on Ni)", "starting_structure": "a calculated one from the Alexandria database"}, "values": {"neel_temperature_K": 2.1, "mean_field_temperature_K": 3.3, "curie_weiss_temperature_K": -3.8, "model_keeps_the_order": true, "magnon_bandwidth_meV": 0.92, "fastest_magnon_speed_km_per_s": 0.81, "slowest_magnon_speed_km_per_s": 0.13, "mean_spins_with_what_they_induce_μB": {"Ni": 2.0}, "chief_couplings": [{"pair": "Ni–Ni", "distance_Å": 5.05, "neighbours": 2, "spins": "parallel", "J_meV": -0.03}, {"pair": "Ni–Ni", "distance_Å": 5.58, "neighbours": 2, "spins": "opposed", "J_meV": -0.06}, {"pair": "Ni–Ni", "distance_Å": 6.36, "neighbours": 2, "spins": "opposed", "J_meV": -0.13}, {"pair": "Ni–Ni", "distance_Å": 7.41, "neighbours": 2, "spins": "opposed", "J_meV": -0.27}, {"pair": "Ni–Ni", "distance_Å": 8.12, "neighbours": 4, "spins": "opposed", "J_meV": 0.0}, {"pair": "Ni–Ni", "distance_Å": 8.46, "neighbours": 4, "spins": "parallel", "J_meV": 0.0}]}, "ground_state": {"method": "r²SCAN+U", "program": "dft", "energy_above_hull_meV_per_atom": 80, "magnetic_order": "antiferromagnetic"}, "notes_on_the_results": {"notes": ["They are fitted to E = −Σ J e·e over pairs of unit vectors, so a positive J favours parallel spins. There are 6 couplings, out to 8.5 Å, which take in those of longer bonds. The fit has no separate term for one bond within that reach, at 7.64 Å, so its coupling is either missing or taken in by others. The fit misses the energies by 0.00 meV per spin, where those energies span 0.92 meV per spin.", "All of one atom's couplings add up to: Ni +0.87 meV. In such a sum each counts as positive where it favours this order. In the model, parallel spins lie 0.92 meV per spin above this order, with the structure held.", "In the model this order is stable against every small turn, so no spiral, canting or other order lies lower."]}, "run_times": {"this_property": ["r²SCAN+U single point, 12 runs (24 atoms, spin-polarised): from 22 s to 41 s (both of those: 24 k-points) on 4 vCPUs (AMD EPYC), summing to 6.2 min.", "r²SCAN+U single point, 2 runs (24 atoms, 30 k-points, spin-polarised): 10 to 15 s each on 16 vCPUs (AMD EPYC).", "UppASD, classical Heisenberg Monte Carlo temperature scan with the model's ground state and spin waves (2 spins and 16 couplings per cell, supercells of some thousands of spins): 38 s on 16 vCPUs (AMD EPYC).", "Together these used 41 vCPU-minutes."]}}